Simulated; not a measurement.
{"material": "amorphous SiO₂/largely crystalline HfO₂ with an oxide layer of 50% Dy and 50% Gd, at 3.6×10¹⁴ cations/cm²", "family": "thinner and thicker dipole layers between amorphous silica and largely crystalline hafnia", "design": {"dopant": "Dy", "codopant": "Gd", "share": 50, "cations": 4}, "added_cations_1e14_per_cm2": {"Dy": 1.81, "Gd": 1.81}, "method": "Learned potentials made this structure. NEP89 quenched the two films, and PET-MAD relaxed them, and then, with every mass set to 25 u, melted the middle of the stack at 5000 K, held it at 3200 K for 4.5 ps, cooled it to 1400 K in 9 ps and then to 100 K, and relaxed it. r²SCAN in VASP at 420 eV (PAW, Γ point, dipole correction) then relaxed it for up to 12 steps, towards 0.12 eV/Å. Atoms tagged 0 stayed where the potentials put them, and those tagged 2 moved as one body. A threshold shift is the vacuum step of a blank, which is the same stack with a layer of HfO₂, less this stack's. The learned potential is poor for open 4f shells, so it melted Y in place of Dy, and only the DFT relaxation tells the two apart. There Dy is trivalent, with its 4f electrons held in the core, so their levels are left out of the gap. The learned potential is poor for open 4f shells, so it melted Y in place of Gd, and only the DFT relaxation tells the two apart. There Gd is trivalent, with its 4f electrons held in the core, so their levels are left out of the gap. Our DFT code has no PAW file of Eu, Gd or Yb with 4f in the core, so VASP calculated these cells. The undoped ones are our DFT code's. The blank's layer has as many cations as this one. What HSE06 adds to the blank is taken from a blank with eight. No cell was tested for whether bonds still join the silica to the hafnia.", "check_against_measurements": "At this dose the method failed its check. With La, Al and Y, mean shifts from the blank were 0.165 V off, where predicting no shift gives 0.166, though the three came out in the measured order. From the stack with no layer, which wasn't the check's zero, they were 0.05 V off. The measured values were interpolated or scaled from other doses, and the other elements and quantities are unchecked at this one. Measured with Dy alone, in other stacks: about −0.25 V from a 1 nm cap, of which an unknown share reached the interface (Van Elshocht et al., Journal of Vacuum Science and Technology B 27, 209, 2009). Measured with Gd alone, in other stacks: about −0.35 V from a cap of unknown dose, though +0.11 V without the gate's silicon overlayer (Caraveo-Frescas et al., Applied Physics Letters, 2012).", "limits": "There is no silicon channel, gate metal or fixed charge, and the layer was put at the interface by hand. The potentials have no explicit long-range electrostatics. PET-MAD's energies favour large dipoles more than r²SCAN's do, so it probably exaggerates differences between layers. The slab's free faces can set its gap. The melt's height is fixed by an assumed volume for each oxide, which the added thickness mostly repeats.", "note": "This is one small glass. Its step scatters from glass to glass by 0.6 to 1.2 V, depending on the layer, so only the mean of many is a prediction. A state's shares are of its weight inside VASP's PAW spheres, and another division would give other shares.", "caution": "Some of these results are doubtful; see the notes after them.", "zero_of_the_shifts": "The blank only adds HfO₂ to HfO₂, which should shift nothing, yet its vacuum step lies 0.21 ± 0.05 V from that of the stack with no layer, for an unknown cause. So the zero of these shifts is unsure by about that much, and those from the blank were mostly more negative than the measured ones.", "threshold_shift_of_all_cells_V": {"mean": -0.305, "standard_error": 0.072, "cells": 127, "mean_from_the_stack_with_no_layer": -0.09}, "r2SCAN": {"vacuum_step_hafnia_less_silica_eV": -0.198, "slab_gap_eV": 4.057, "highest_filled_state_shares": {"O": 0.95, "Si": 0.0, "Hf": 0.05, "Gd": 0.0, "Dy": 0.0}, "lowest_empty_state_shares": {"O": 0.52, "Si": 0.26, "Hf": 0.02, "Gd": 0.13, "Dy": 0.06}, "threshold_shift_V": -0.495, "largest_force_left_eV_per_angstrom": 0.095, "dopants": {"Dy": {"effective_coordination_number": 5.23, "oxygen_bond_angstrom": 2.282, "share_of_its_oxygens_on_Si": 0.55, "share_of_its_oxygens_on_Hf": 0.45}, "Gd": {"effective_coordination_number": 5.27, "oxygen_bond_angstrom": 2.311, "share_of_its_oxygens_on_Si": 0.7, "share_of_its_oxygens_on_Hf": 0.5}}, "Si_O_Si_bridges": 39, "oxygens_on_one_Si": 17, "O_O_bonds": 0}, "structure_from_the_learned_potentials": {"cell_angstrom": [10.5, 10.5, 28.0], "elements": "O Si O O Si O O O O O O O Si Si O O Si Si O O Si O O O O O O Si Si O Si Si O Si Si Si O Si O O O Si Si O O O O O Si Si O O Si Si O O O O O O Si O O O O Si O O O O Si O O O O Hf O O Hf O O O O O O O Hf O O O O O O Hf O O O O Hf O O O Hf Hf O O Hf Hf O O O O O O O O Hf O Hf O Hf Hf O Hf O Hf O Hf O Hf Hf O Hf O O Hf O Hf Hf O O Hf O Hf Gd O O Dy Gd Dy O O O O", "tags": "1110101000100111000001001001111110110001010111110001001000010100101100101222221122111122212121221122121111222111111212221222212121112121222112111111111111", "positions_angstrom": [[4.608, 3.178, 12.206], [0.714, 8.074, 10.949], [3.562, 0.821, 11.839], [10.174, 3.996, 5.318], [4.919, 0.282, 11.074], [6.128, 1.006, 5.796], [5.299, 1.449, 9.987], [4.032, 7.667, 8.419], [0.287, 7.834, 7.634], [8.171, 8.088, 7.983], [4.746, 9.365, 13.854], [9.475, 1.37, 5.709], [5.433, 10.312, 6.69], [3.235, 4.2, 9.585], [10.045, 8.607, 9.931], [8.916, 10.215, 11.977], [9.619, 8.668, 8.383], [2.504, 10.096, 6.952], [2.319, 4.42, 5.696], [2.261, 8.677, 6.15], [0.765, 8.012, 6.089], [6.779, 7.014, 10.021], [1.303, 0.606, 6.579], [10.314, 9.224, 5.478], [6.775, 7.951, 12.549], [5.412, 8.695, 6.372], [7.575, 3.194, 5.62], [6.922, 3.122, 16.635], [6.22, 8.692, 13.94], [2.067, 3.148, 12.467], [9.8, 5.304, 11.336], [7.832, 0.808, 11.588], [10.099, 4.314, 10.017], [4.936, 7.294, 7.115], [4.33, 4.326, 16.184], [3.272, 2.416, 11.717], [6.409, 2.52, 7.922], [6.594, 1.3, 8.983], [6.242, 6.45, 7.562], [3.306, 5.366, 10.581], [8.523, 5.543, 8.542], [6.864, 6.62, 11.62], [10.264, 0.127, 6.363], [7.874, 1.108, 9.927], [2.959, 2.73, 10.09], [0.756, 8.94, 12.3], [8.263, 5.753, 11.556], [5.813, 5.558, 12.256], [9.132, 2.937, 6.026], [0.816, 5.0, 5.95], [6.099, 10.469, 8.173], [2.213, 8.031, 10.34], [6.217, 2.586, 6.297], [9.75, 4.507, 8.415], [7.166, 2.481, 15.123], [9.269, 3.171, 7.63], [0.504, 5.069, 7.548], [4.152, 6.164, 6.238], [0.719, 6.55, 5.386], [4.485, 9.384, 10.385], [3.755, 4.588, 6.469], [5.308, 3.21, 16.92], [2.544, 9.824, 8.544], [3.454, 4.271, 8.033], [0.345, 6.513, 11.185], [7.463, 6.754, 8.555], [6.297, 0.254, 11.935], [8.071, 2.259, 12.319], [3.888, 0.28, 6.549], [4.923, 3.544, 5.97], [3.341, 8.723, 9.442], [9.679, 10.195, 7.826], [9.787, 6.309, 16.454], [2.827, 2.399, 20.662], [0.101, 2.391, 20.857], [4.231, 7.641, 21.152], [2.859, 0.642, 22.613], [8.111, 0.643, 22.614], [9.728, 9.16, 13.58], [6.12, 7.561, 15.133], [0.095, 5.888, 20.861], [8.105, 4.142, 22.628], [7.528, 4.591, 16.85], [10.105, 4.541, 12.73], [8.981, 9.464, 16.808], [4.415, 5.812, 16.92], [9.478, 4.138, 21.153], [2.855, 4.14, 22.623], [0.42, 0.636, 22.672], [4.718, 4.413, 14.627], [2.818, 5.885, 20.665], [1.909, 6.033, 14.05], [8.068, 5.885, 20.667], [8.6, 5.853, 18.032], [8.078, 2.401, 20.667], [0.102, 9.386, 20.853], [1.157, 2.519, 18.272], [4.082, 7.72, 18.936], [1.569, 2.39, 22.245], [8.108, 7.639, 22.618], [3.703, 8.8, 16.585], [5.666, 7.645, 22.682], [5.494, 7.81, 16.948], [1.33, 2.243, 16.071], [0.298, 3.65, 15.008], [9.36, 4.208, 18.968], [4.231, 4.142, 21.152], [6.82, 2.394, 22.249], [5.347, 9.39, 20.86], [9.594, 0.653, 14.314], [9.202, 0.424, 19.098], [0.765, 8.897, 15.2], [1.556, 6.76, 17.711], [3.836, 4.171, 19.056], [7.472, 9.686, 14.426], [0.416, 7.639, 22.677], [0.081, 5.697, 14.509], [5.671, 0.642, 22.675], [9.483, 7.637, 21.149], [5.664, 4.142, 22.681], [0.234, 8.202, 17.04], [4.237, 0.644, 21.148], [2.856, 7.638, 22.62], [6.815, 5.891, 22.252], [5.352, 2.394, 20.86], [9.57, 2.239, 18.454], [5.344, 5.893, 20.866], [3.094, 9.617, 18.321], [2.825, 9.389, 20.664], [3.087, 6.019, 18.532], [8.282, 0.615, 15.726], [1.698, 1.258, 14.41], [1.568, 9.386, 22.245], [2.802, 0.894, 16.878], [8.077, 9.389, 20.665], [3.127, 2.393, 18.461], [0.414, 4.137, 22.679], [9.488, 0.638, 21.147], [6.818, 9.39, 22.247], [4.061, 0.719, 19.084], [9.444, 7.689, 18.844], [1.564, 5.886, 22.249], [6.302, 9.576, 17.541], [7.971, 9.19, 18.541], [0.044, 2.389, 13.202], [7.058, 7.199, 18.129], [2.869, 3.678, 16.582], [3.484, 5.182, 12.862], [6.461, 3.577, 13.199], [2.828, 9.888, 14.846], [9.489, 7.214, 13.793], [7.658, 1.971, 17.513], [9.966, 1.611, 16.602], [1.205, 9.505, 18.146]]}, "structure_after_r2SCAN": {"cell_angstrom": [10.5, 10.5, 28.0], "elements": "O Si O O Si O O O O O O O Si Si O O Si Si O O Si O O O O O O Si Si O Si Si O Si Si Si O Si O O O Si Si O O O O O Si Si O O Si Si O O O O O O Si O O O O Si O O O O Si O O O O Hf O O Hf O O O O O O O Hf O O O O O O Hf O O O O Hf O O O Hf Hf O O Hf Hf O O O O O O O O Hf O Hf O Hf Hf O Hf O Hf O Hf O Hf Hf O Hf O O Hf O Hf Hf O O Hf O Hf Gd O O Dy Gd Dy O O O O", "tags": "1110101000100111000001001001111110110001010111110001001000010100101100101222221122111122212121221122121111222111111212221222212121112121222112111111111111", "positions_angstrom": [[4.738, 3.148, 12.077], [0.692, 8.017, 10.906], [3.631, 0.789, 11.866], [10.174, 3.996, 5.318], [4.962, 0.221, 11.082], [6.128, 1.006, 5.796], [5.308, 1.4, 9.99], [4.032, 7.667, 8.419], [0.287, 7.834, 7.634], [8.171, 8.088, 7.983], [4.844, 9.304, 13.779], [9.475, 1.37, 5.709], [5.433, 10.312, 6.69], [3.219, 4.154, 9.58], [10.04, 8.62, 9.92], [8.978, 10.123, 11.935], [9.619, 8.668, 8.383], [2.504, 10.096, 6.952], [2.319, 4.42, 5.696], [2.261, 8.677, 6.15], [0.765, 8.012, 6.089], [6.836, 6.999, 10.029], [1.303, 0.606, 6.579], [10.314, 9.224, 5.478], [6.904, 7.91, 12.514], [5.412, 8.695, 6.372], [7.575, 3.194, 5.62], [7.066, 3.01, 16.524], [6.31, 8.627, 13.899], [2.195, 3.13, 12.469], [9.763, 5.215, 11.33], [7.905, 0.721, 11.536], [10.082, 4.248, 10.001], [4.936, 7.294, 7.115], [4.465, 4.192, 16.084], [3.374, 2.382, 11.69], [6.409, 2.52, 7.922], [6.594, 1.3, 8.983], [6.242, 6.45, 7.562], [3.244, 5.317, 10.582], [8.523, 5.543, 8.542], [6.872, 6.573, 11.61], [10.264, 0.127, 6.363], [7.898, 1.065, 9.882], [2.983, 2.668, 10.064], [0.79, 8.852, 12.266], [8.171, 5.521, 11.582], [5.734, 5.605, 12.211], [9.132, 2.937, 6.026], [0.816, 5.0, 5.95], [6.099, 10.469, 8.173], [2.176, 7.956, 10.27], [6.217, 2.586, 6.297], [9.75, 4.507, 8.415], [7.324, 2.406, 15.008], [9.269, 3.171, 7.63], [0.504, 5.069, 7.548], [4.152, 6.164, 6.238], [0.719, 6.55, 5.386], [4.461, 9.339, 10.4], [3.755, 4.588, 6.469], [5.445, 3.064, 16.795], [2.544, 9.824, 8.544], [3.454, 4.271, 8.033], [0.212, 6.483, 11.1], [7.463, 6.754, 8.555], [6.369, 0.173, 11.884], [8.177, 2.174, 12.24], [3.888, 0.28, 6.549], [4.923, 3.544, 5.97], [3.319, 8.702, 9.44], [9.679, 10.195, 7.826], [9.918, 6.17, 16.39], [2.992, 2.223, 20.502], [0.267, 2.215, 20.697], [4.397, 7.465, 20.992], [3.025, 0.466, 22.453], [8.276, 0.467, 22.454], [9.793, 9.043, 13.557], [6.205, 7.46, 15.051], [0.26, 5.712, 20.701], [8.27, 3.966, 22.468], [7.649, 4.483, 16.78], [10.15, 4.469, 12.701], [9.13, 9.325, 16.686], [4.571, 5.673, 16.818], [9.643, 3.962, 20.993], [3.02, 3.964, 22.463], [0.586, 0.46, 22.512], [4.83, 4.297, 14.526], [2.984, 5.709, 20.505], [1.969, 5.95, 14.028], [8.234, 5.709, 20.507], [8.726, 5.706, 17.967], [8.243, 2.225, 20.507], [0.267, 9.21, 20.693], [1.306, 2.381, 18.147], [4.237, 7.54, 18.803], [1.734, 2.214, 22.085], [8.273, 7.463, 22.458], [3.868, 8.688, 16.498], [5.832, 7.469, 22.522], [5.624, 7.682, 16.876], [1.444, 2.144, 15.968], [0.395, 3.548, 14.935], [9.524, 4.055, 18.839], [4.396, 3.966, 20.992], [6.985, 2.218, 22.089], [5.513, 9.214, 20.7], [9.69, 0.511, 14.256], [9.354, 0.266, 18.951], [0.871, 8.765, 15.111], [1.735, 6.658, 17.587], [3.987, 3.993, 18.914], [7.557, 9.604, 14.39], [0.582, 7.463, 22.517], [0.154, 5.585, 14.471], [5.836, 0.466, 22.515], [9.648, 7.461, 20.989], [5.829, 3.966, 22.521], [0.366, 8.065, 16.938], [4.402, 0.468, 20.988], [3.021, 7.462, 22.46], [6.98, 5.715, 22.092], [5.518, 2.218, 20.7], [9.73, 2.089, 18.35], [5.51, 5.717, 20.706], [3.216, 9.426, 18.237], [2.991, 9.213, 20.504], [3.228, 5.842, 18.399], [8.401, 0.508, 15.678], [1.768, 1.156, 14.311], [1.733, 9.21, 22.085], [2.919, 0.776, 16.729], [8.243, 9.213, 20.505], [3.271, 2.219, 18.323], [0.579, 3.961, 22.519], [9.653, 0.462, 20.987], [6.983, 9.214, 22.087], [4.19, 0.536, 18.932], [9.603, 7.538, 18.723], [1.729, 5.71, 22.089], [6.471, 9.441, 17.412], [8.122, 9.032, 18.411], [0.116, 2.262, 13.107], [7.208, 7.075, 18.024], [2.996, 3.561, 16.468], [3.535, 5.116, 12.836], [6.61, 3.606, 13.078], [2.93, 9.819, 14.81], [9.546, 7.092, 13.743], [7.802, 1.855, 17.402], [10.1, 1.493, 16.5], [1.34, 9.384, 18.005]]}, "notes_on_the_results": {"known_limit": "Where our DFT code holds a lanthanide's 4f shell in the core, it uses pslibrary's PAW files with an added f projector. That projector was set by agreement with VASP, so a repeat in VASP isn't wholly independent. "}, "run_times": ["melt and quench of 2 cells with the learned potential PET-MAD, 64 runs (154 atoms): 1,922 to 4,210 s each on 4 vCPUs (AMD EPYC, Intel Xeon).", "r²SCAN relaxation in VASP, 128 runs (154 atoms): 624 to 10,352 s each on 16 vCPUs (AMD EPYC, Intel Xeon).", "HSE06 single point in VASP, 4 runs (154 atoms): 999 to 1,909 s each on 16 vCPUs (AMD EPYC, Intel Xeon)."]}